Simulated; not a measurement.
{"formula": "TiSe2", "space_group": "P-3m1", "property": "the optical frequencies, with the atoms that move in each", "method": {"name": "lattice dynamics at Γ, starting from the crystal as relaxed in r²SCAN-L", "program": "VASP 6.6.1", "run_in": "r²SCAN-L", "as_run": ["VASP calculated the vibrations at Γ from displacements in r²SCAN-L, for the relaxed crystal."], "in_general": "The harmonic frequencies at the zone centre of the primitive cell are calculated in the ground state's own method and magnetic order, for a metal or an insulator. They leave out the longitudinal shift, anharmonicity and the rest of the zone, so they can't show that a crystal is stable. Against 15 or more crystals' measurements, r²SCAN's and HSE06's highest frequency was typically 2 or 3% off, more if soft. Our DFT code gives the force constants, or VASP the forces on displaced atoms, from which our own scripts take them. The scripts impose the crystal's symmetry and the acoustic sum rule, and find the modes."}, "notes": ["VASP calculated the vibrations at Γ from displacements in r²SCAN-L, for the relaxed crystal."], "structure": {"cell": {"a": 3.561, "c": 6.302}, "sites": [["Ti", "1a", 0, 0, 0], ["Se", "2d", "1/3", "2/3", 0.2412]], "relaxed_in": "r²SCAN-L", "starting_structure": "a measured one from the Crystallography Open Database"}, "values": {"lowest_optical_vibration_at_Γ_in_cm⁻¹": 118, "highest_vibration_at_Γ_without_the_longitudinal_shift_in_cm⁻¹": 292}, "notes_on_the_results": {"notes": ["Optical vibrations at Γ in cm⁻¹, each with the element that has the largest share of its kinetic energy: 118 (×2, 77% Ti), 140 (×2, 100% Se), 196 (100% Se), 292 (77% Ti).", "Each element's frequency in cm⁻¹, if one of its atoms moved in every primitive cell, all in step, with the other atoms held, as a root mean square over sites and directions: Ti 170 and Se 131. That leaves out the forces between an atom and its own copies, the nearest 3.6 Å away, so an atom that moved alone could be far faster. The root mean square of all the frequencies at Γ, with the three acoustic ones as zero, is 145 cm⁻¹."]}, "run_times": {"this_calculation": ["VASP, r²SCAN-L forces in one displaced cell for Γ phonons, 3 runs (3 atoms, 3,564 k-points): 4.2 to 7.7 min each on 16 vCPUs, summing to 18 min."]}}